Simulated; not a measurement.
{"formula": "Ag2Ga2Te3S", "space_group": "C2", "property": "electronic permittivity and Born charges", "method": {"name": "HSE06 perturbation theory, with the ions held, on the structure from r²SCAN+rVV10", "program": "dft", "known_error": "In our tests of HSE06 on 19 crystals without moments, the electronic permittivity was typically 2% from the measured one, and at worst 35% too low."}, "notes": ["Those differ slightly, which adds to the error of any difference between the runs, and can by itself fail a check.", "The indices and the reflectance, at normal incidence, hold well below the gap and above the vibrations, and the polarisability is by Clausius and Mossotti's relation. A single permittivity is a mean over directions, and the single index and the reflectance follow from the mean electronic permittivity. The principal indices are listed lowest first, and the birefringence is their spread.", "Tensors have x along a and y in the plane of a and b, and a Born tensor is that of the atom at its site's listed position, with a row for each direction of the field. An element's sites are numbered in the structure's order.", "The structure's stability wasn't tested in HSE06.", "The values leave out spin–orbit coupling.", "The remaining notes are on the crystal's structure and ground state.", "r²SCAN+rVV10 puts Cu's and Ag's filled d levels too high, so such a compound's gap is typically 0.6 to 1.1 eV too narrow, and can close.", "With spin–orbit coupling a gap in r²SCAN+rVV10 is usually too narrow, so it needn't be nearer the real one than the gap without."], "caution": "Some of these results are doubtful; see the notes after them.", "structure": {"cell": {"a": 12.958, "b": 6.262, "c": 6.096, "beta": 116.7}, "sites": [["Ag", "4c", 0.1103, 0, 0.8224], ["Ga", "4c", 0.1204, 0.469, 0.3841], ["Te", "2a", 0, 0.7094, 0], ["Te", "4c", 0.2462, 0.2209, 0.2574], ["S", "2b", 0, 0.276, 0.5]], "relaxed_in": "r²SCAN+rVV10", "starting_structure": "a calculated one, made by putting other elements into a structure from the Materials Project or the Crystallography Open Database and relaxing it with the learned potential PET-OMat"}, "values": {"electronic_permittivity": 8.09, "refractive_index": 2.84, "principal_refractive_indices": [2.819, 2.853, 2.863], "birefringence": 0.044, "reflectance_below_the_gap": 0.23, "electronic_polarisability_Å3_per_formula_unit": 37.1, "electronic_permittivity_tensor": [[7.97, 0, 0.08], [0, 8.14, 0], [0.08, 0, 8.17]], "born_charges_e": [{"site": "Ag", "mean": 1.1, "tensor": [[0.94, 0.06, -0.09], [0.01, 1.18, 0.01], [-0.07, -0.1, 1.18]]}, {"site": "Ga", "mean": 2.69, "tensor": [[2.75, 0.09, 0.12], [-0.1, 2.62, 0.32], [0.06, -0.33, 2.7]]}, {"site": "Te1", "mean": -1.69, "tensor": [[-1.08, 0, -0.04], [0, -1.62, 0], [-0.12, 0, -2.37]]}, {"site": "Te2", "mean": -1.68, "tensor": [[-1.5, 0.4, -0.28], [0.53, -1.86, 0.24], [-0.21, 0.23, -1.68]]}, {"site": "S", "mean": -2.54, "tensor": [[-3.31, 0, 0.53], [0, -2.26, 0], [0.56, 0, -2.04]]}]}, "ground_state": {"method": "r²SCAN+rVV10", "program": "dft", "energy_above_hull_meV_per_atom": 20, "magnetic_order": "none"}, "notes_on_the_results": {"notes": ["The field's k-mesh was a little too coarse. So HSE06's response is corrected by two thirds of the change that r²SCAN shows from that mesh to a converged one, since HSE06's electronic permittivity changed by about that share in our tests. Uncorrected, the mean electronic permittivity is 7.94.", "Where the gap without exact exchange is narrow or closed, as it is here, HSE06's electronic permittivity can be far off."]}, "run_times": {"this_property": ["HSE06 single point (8 atoms, 36 k-points): 18 s on 16 vCPUs (AMD EPYC).", "HSE06 DFPT permittivity and Born charges with their ground state (8 atoms, 36 k-points): 15 min on 16 vCPUs (AMD EPYC).", "HSE06 DFPT permittivity and Born charges with their ground state (8 atoms, 147 k-points): 52 min on 32 vCPUs (AMD EPYC).", "r²SCAN DFPT permittivity and Born charges with their ground state, 2 runs (8 atoms): 95 s (36 k-points) and 3.4 min (147 k-points) on 16 vCPUs (AMD EPYC).", "r²SCAN DFPT permittivity and Born charges with their ground state (8 atoms, 120 k-points, 7×7×7 k-mesh for the density and further k-points of its own for the field's response): 2.2 min on 16 vCPUs (AMD EPYC).", "Together these used 34 vCPU-hours."]}}